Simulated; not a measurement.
{"material": "monolayer WSe₂ on Os(0001)", "family": "contacts to monolayer semiconductors", "design": {"channel": "WSe2", "contact": "Os", "face": null}, "system": "monolayer WSe₂ on Os(0001)", "channel": "WSe₂", "contact": "Os", "contact_structure": "hcp", "contact_face": "(0001)", "method": "One unstrained sheet on a slab of the contact, relaxed in r²SCAN+rVV10 by our DFT code, with 0.1 eV of Gaussian smearing, from a structure that the learned potential PET-MAD had chosen and relaxed. The free sheet's HSE06 band edges, with spin–orbit shifts from r²SCAN in VASP, are placed by the electrostatic potential at the sheet's innermost atoms. The values are the cells' weighted mean.", "check_against_measurements": {"summary": "Against published spectra of 18 monolayers on clean conductors (such as those of Bruix et al.), hole barriers were 0.20 eV off (root mean square, and 0.64 at worst), and the change from one channel to another 0.13 eV off, while three monolayer transistors' electron barriers (Xing et al. and Liu et al.) were 0.16 to 0.63 eV under the calculated ones. The change from one contact to another is much less sure: in those spectra it was 0.23 eV off, no better than predicting no change (0.20), and in devices, mostly of thicker flakes that were calculated as one sheet, it was 0.34 eV off against 0.42, a gain that rests on one laboratory's series, with only 5 of 14 large calculated changes measured at half their size or more. One more measured contact gave no result, as its relaxation didn't settle. A later comparison, with one spectrum each of MoSSe, WSSe, PtTe₂, phosphorene, arsenene and PbI₂ (such as that of Sakano et al.), was worse: their hole barriers were 0.38 eV off (0.73 for phosphorene), and a change of channel 0.41 eV, against 0.73 for predicting none. Beyond those, only the dichalcogenides of Mo and W, PtSe₂, InSe and GaSe were compared. The other properties, the metallic compounds and most of the other contacts weren't.", "properties": {"electron barrier": {"bar": "missed, with an error of 0.23 eV in a change of contact in spectra, against 0.20 for predicting no change, though it met the bar in devices and, over all the spectra, for a change of channel", "least_change_taken_as_resolved": "0.45 eV"}, "hole barrier": {"bar": "missed, with an error of 0.23 eV in a change of contact in spectra, against 0.20 for predicting no change, though it met the bar in devices and, over all the spectra, for a change of channel", "least_change_taken_as_resolved": "0.45 eV"}}, "failed": {"a barrier's change between two contacts, against spectra": "an error in a change of 0.23 eV, against a bar of 0.40 and 0.20 for predicting no change, though it beat that against devices"}}, "limits": "This is an ideal, clean and static contact to an undoped sheet, unlike a metal that is evaporated straight onto one. The free sheet's edges are moved rigidly, which leaves out the contact's screening of the gap and the mixing of their states. Barriers read from transistors can be far lower. Only pure Fe, Co and Ni have spin, and no charge density wave is looked for, though a contact's free top layer can relax into one. The sheet can shift one thin slab's work function by up to about 0.3 eV.", "caution": "Some of these results are doubtful; see the notes after them.", "definitions": "The electron barrier is the sheet's conduction edge less the Fermi level, and the hole barrier the Fermi level less its valence edge. The spacing is between the two facing planes of atoms. The work of separation parts the two without letting either relax.", "free_sheet": {"structure": "2H", "lattice_A": [3.299, 3.299], "ionisation_energy_eV": 5.229, "electron_affinity_eV": 3.48}, "values": {"electron_barrier_eV": 0.863, "hole_barrier_eV": 0.886, "work_function_of_slab_underside_eV": 5.464, "vacuum_level_change_on_adding_sheet_eV": -1.135, "rigid_work_of_separation_J_per_m2": 1.122, "spacing_between_outer_planes_A": 2.528}, "cells": [{"contact_thickness": "5 planes", "contact_strains": [0.005, 0.005], "area_A2": 84.82, "weight": 0.5, "values": {"electron_barrier_eV": 0.875, "hole_barrier_eV": 0.874, "work_function_of_slab_underside_eV": 5.458, "vacuum_level_change_on_adding_sheet_eV": -1.116, "rigid_work_of_separation_J_per_m2": 1.144, "spacing_between_outer_planes_A": 2.527}, "largest_force_eV_per_A": 0.037, "structure_from_learned_potential": {"cell_A": [[9.896, 0.0, 0.0], [-4.948, 8.57, 0.0], [0.0, 0.0, 28.564]], "symbols": ["W", "Se", "Se", "W", "Se", "Se", "W", "Se", "Se", "W", "Se", "Se", "W", "Se", "Se", "W", "Se", "Se", "W", "Se", "Se", "W", "Se", "Se", "W", "Se", "Se", "Os", "Os", "Os", "Os", "Os", "Os", "Os", "Os", "Os", "Os", "Os", "Os", "Os", "Os", "Os", "Os", "Os", "Os", "Os", "Os", "Os", "Os", "Os", "Os", "Os", "Os", "Os", "Os", "Os", "Os", "Os", "Os", "Os", "Os", "Os", "Os", "Os", "Os", "Os", "Os", "Os", "Os", "Os", "Os", "Os", "Os", "Os", "Os", "Os", "Os", "Os", "Os", "Os", "Os", "Os", "Os", "Os", "Os", "Os", "Os", "Os", "Os", "Os", "Os", "Os"], "positions_A": [[3.666, 8.014, 19.875], [3.665, 9.912, 21.542], [3.636, 9.933, 18.188], [1.988, 10.853, 19.877], [1.998, 12.755, 21.544], [1.942, 12.742, 18.188], [0.334, 13.678, 19.876], [0.364, 15.597, 21.535], [0.363, 15.596, 18.218], [6.987, 7.96, 19.874], [6.958, 9.864, 21.542], [6.996, 9.823, 18.187], [5.317, 10.823, 19.853], [5.313, 12.741, 21.513], [5.311, 12.741, 18.202], [3.647, 13.695, 19.854], [3.686, 15.583, 21.54], [3.718, 15.599, 18.187], [10.287, 7.996, 19.875], [10.261, 9.884, 21.564], [10.262, 9.885, 18.187], [8.611, 10.806, 19.875], [8.586, 12.727, 21.541], [8.584, 12.692, 18.187], [6.97, 13.706, 19.853], [6.982, 15.604, 21.541], [6.999, 15.659, 18.188], [0.003, -0.003, 15.497], [2.637, 0.686, 15.551], [0.769, 2.648, 15.49], [-1.134, 4.601, 15.491], [-3.049, 6.59, 15.497], [5.327, 1.317, 15.596], [3.425, 3.342, 15.549], [1.507, 5.274, 15.49], [-0.423, 7.229, 15.547], [8.033, 1.951, 15.55], [6.127, 3.964, 15.552], [4.186, 5.937, 15.498], [2.27, 7.872, 15.551], [-0.381, 1.538, 13.443], [2.284, 2.198, 13.443], [0.381, 4.175, 13.443], [-1.522, 6.153, 13.443], [-3.426, 8.131, 13.443], [4.948, 2.857, 13.443], [3.045, 4.835, 13.443], [1.142, 6.812, 13.443], [4.187, 0.22, 13.443], [7.612, 3.516, 13.443], [5.709, 5.494, 13.443], [3.806, 7.472, 13.443], [6.851, 0.879, 13.443], [0.0, 0.0, 11.263], [2.664, 0.659, 11.263], [0.761, 2.637, 11.263], [-1.142, 4.615, 11.263], [-3.045, 6.593, 11.263], [5.329, 1.318, 11.263], [3.426, 3.296, 11.263], [1.522, 5.274, 11.263], [-0.381, 7.252, 11.263], [7.993, 1.978, 11.263], [6.09, 3.956, 11.263], [4.187, 5.933, 11.263], [2.284, 7.911, 11.263], [-0.381, 1.538, 9.083], [2.284, 2.198, 9.083], [0.381, 4.175, 9.083], [-1.522, 6.153, 9.083], [-3.426, 8.131, 9.083], [4.948, 2.857, 9.083], [3.045, 4.835, 9.083], [1.142, 6.812, 9.083], [4.187, 0.22, 9.083], [7.612, 3.516, 9.083], [5.709, 5.494, 9.083], [3.806, 7.472, 9.083], [6.851, 0.879, 9.083], [0.0, 0.0, 7.0], [2.664, 0.659, 7.0], [0.761, 2.637, 7.0], [-1.142, 4.615, 7.0], [-3.045, 6.593, 7.0], [5.329, 1.318, 7.0], [3.426, 3.296, 7.0], [1.522, 5.274, 7.0], [-0.381, 7.252, 7.0], [7.993, 1.978, 7.0], [6.09, 3.956, 7.0], [4.187, 5.933, 7.0], [2.284, 7.911, 7.0]]}, "structure_after_dft": {"cell_A": [[9.896, 0.0, 0.0], [-4.948, 8.57, 0.0], [0.0, 0.0, 28.564]], "symbols": ["W", "Se", "Se", "W", "Se", "Se", "W", "Se", "Se", "W", "Se", "Se", "W", "Se", "Se", "W", "Se", "Se", "W", "Se", "Se", "W", "Se", "Se", "W", "Se", "Se", "Os", "Os", "Os", "Os", "Os", "Os", "Os", "Os", "Os", "Os", "Os", "Os", "Os", "Os", "Os", "Os", "Os", "Os", "Os", "Os", "Os", "Os", "Os", "Os", "Os", "Os", "Os", "Os", "Os", "Os", "Os", "Os", "Os", "Os", "Os", "Os", "Os", "Os", "Os", "Os", "Os", "Os", "Os", "Os", "Os", "Os", "Os", "Os", "Os", "Os", "Os", "Os", "Os", "Os", "Os", "Os", "Os", "Os", "Os", "Os", "Os", "Os", "Os", "Os", "Os"], "positions_A": [[3.694, 8.021, 19.76], [3.689, 9.921, 21.423], [3.617, 9.953, 18.078], [1.99, 10.861, 19.799], [2.002, 12.785, 21.419], [1.914, 12.732, 18.076], [0.325, 13.702, 19.76], [0.369, 15.603, 21.422], [0.367, 15.604, 18.007], [6.985, 7.944, 19.759], [6.941, 9.854, 21.418], [7.031, 9.805, 18.074], [5.324, 10.836, 19.718], [5.317, 12.746, 21.37], [5.315, 12.745, 17.983], [3.659, 13.694, 19.718], [3.685, 15.568, 21.421], [3.748, 15.614, 18.076], [10.297, 7.999, 19.797], [10.266, 9.888, 21.479], [10.267, 9.889, 18.126], [8.613, 10.805, 19.798], [8.577, 12.748, 21.421], [8.587, 12.668, 18.078], [6.967, 13.706, 19.717], [7.009, 15.596, 21.417], [7.008, 15.7, 18.074], [0.007, -0.01, 15.511], [2.641, 0.695, 15.556], [0.771, 2.677, 15.504], [-1.111, 4.587, 15.505], [-3.056, 6.591, 15.51], [5.328, 1.318, 15.584], [3.427, 3.359, 15.559], [1.484, 5.263, 15.503], [-0.435, 7.222, 15.558], [8.046, 1.945, 15.559], [6.133, 3.959, 15.557], [4.192, 5.945, 15.511], [2.263, 7.873, 15.556], [-0.381, 1.538, 13.472], [2.284, 2.198, 13.472], [0.381, 4.175, 13.472], [-1.522, 6.153, 13.472], [-3.426, 8.131, 13.472], [4.948, 2.857, 13.472], [3.045, 4.835, 13.472], [1.142, 6.812, 13.472], [4.187, 0.22, 13.472], [7.612, 3.516, 13.472], [5.709, 5.494, 13.472], [3.806, 7.472, 13.472], [6.851, 0.879, 13.472], [0.0, 0.0, 11.305], [2.664, 0.659, 11.305], [0.761, 2.637, 11.305], [-1.142, 4.615, 11.305], [-3.045, 6.593, 11.305], [5.329, 1.318, 11.305], [3.426, 3.296, 11.305], [1.522, 5.274, 11.305], [-0.381, 7.252, 11.305], [7.993, 1.978, 11.305], [6.09, 3.956, 11.305], [4.187, 5.933, 11.305], [2.284, 7.911, 11.305], [-0.381, 1.538, 9.14], [2.284, 2.198, 9.14], [0.381, 4.175, 9.14], [-1.522, 6.153, 9.14], [-3.426, 8.131, 9.14], [4.948, 2.857, 9.14], [3.045, 4.835, 9.14], [1.142, 6.812, 9.14], [4.187, 0.22, 9.14], [7.612, 3.516, 9.14], [5.709, 5.494, 9.14], [3.806, 7.472, 9.14], [6.851, 0.879, 9.14], [0.0, 0.0, 7.078], [2.664, 0.659, 7.078], [0.761, 2.637, 7.078], [-1.142, 4.615, 7.078], [-3.045, 6.593, 7.078], [5.329, 1.318, 7.078], [3.426, 3.296, 7.078], [1.522, 5.274, 7.078], [-0.381, 7.252, 7.078], [7.993, 1.978, 7.078], [6.09, 3.956, 7.078], [4.187, 5.933, 7.078], [2.284, 7.911, 7.078]]}}, {"contact_thickness": "6 planes", "contact_strains": [0.005, 0.005], "area_A2": 84.82, "weight": 0.5, "values": {"electron_barrier_eV": 0.852, "hole_barrier_eV": 0.898, "work_function_of_slab_underside_eV": 5.47, "vacuum_level_change_on_adding_sheet_eV": -1.153, "rigid_work_of_separation_J_per_m2": 1.099, "spacing_between_outer_planes_A": 2.528}, "largest_force_eV_per_A": 0.028, "structure_from_learned_potential": {"cell_A": [[9.896, 0.0, 0.0], [-4.948, 8.57, 0.0], [0.0, 0.0, 30.726]], "symbols": ["W", "Se", "Se", "W", "Se", "Se", "W", "Se", "Se", "W", "Se", "Se", "W", "Se", "Se", "W", "Se", "Se", "W", "Se", "Se", "W", "Se", "Se", "W", "Se", "Se", "Os", "Os", "Os", "Os", "Os", "Os", "Os", "Os", "Os", "Os", "Os", "Os", "Os", "Os", "Os", "Os", "Os", "Os", "Os", "Os", "Os", "Os", "Os", "Os", "Os", "Os", "Os", "Os", "Os", "Os", "Os", "Os", "Os", "Os", "Os", "Os", "Os", "Os", "Os", "Os", "Os", "Os", "Os", "Os", "Os", "Os", "Os", "Os", "Os", "Os", "Os", "Os", "Os", "Os", "Os", "Os", "Os", "Os", "Os", "Os", "Os", "Os", "Os", "Os", "Os", "Os", "Os", "Os", "Os", "Os", "Os", "Os", "Os", "Os", "Os", "Os", "Os", "Os"], "positions_A": [[3.798, 5.556, 22.015], [3.794, 7.474, 23.676], [3.793, 7.475, 20.365], [2.128, 8.428, 22.017], [2.167, 10.316, 23.703], [2.197, 10.331, 20.35], [0.519, 11.264, 22.037], [0.49, 13.167, 23.704], [0.529, 13.126, 20.35], [7.091, 5.538, 22.038], [7.067, 7.459, 23.703], [7.066, 7.424, 20.35], [5.452, 8.439, 22.016], [5.462, 10.337, 23.704], [5.479, 10.392, 20.35], [3.819, 11.299, 22.038], [3.793, 13.186, 23.726], [3.795, 13.187, 20.349], [10.364, 5.585, 22.039], [10.376, 7.486, 23.707], [10.32, 7.474, 20.352], [8.711, 8.411, 22.038], [8.74, 10.33, 23.698], [8.74, 10.329, 20.382], [7.095, 11.317, 22.037], [7.094, 13.215, 23.704], [7.064, 13.236, 20.35], [-0.016, -0.001, 17.651], [2.664, 0.663, 17.659], [0.748, 2.598, 17.713], [-1.144, 4.614, 17.757], [-3.046, 6.638, 17.709], [5.325, 1.315, 17.657], [3.429, 3.293, 17.658], [1.562, 5.248, 17.71], [-0.344, 7.26, 17.713], [7.951, 1.955, 17.709], [6.063, 3.982, 17.711], [4.195, 5.944, 17.651], [2.291, 7.898, 17.652], [-0.381, 1.538, 15.605], [2.284, 2.198, 15.605], [0.381, 4.175, 15.605], [-1.522, 6.153, 15.605], [-3.426, 8.131, 15.605], [4.948, 2.857, 15.605], [3.045, 4.835, 15.605], [1.142, 6.812, 15.605], [4.187, 0.22, 15.605], [7.612, 3.516, 15.605], [5.709, 5.494, 15.605], [3.806, 7.472, 15.605], [6.851, 0.879, 15.605], [0.0, 0.0, 13.421], [2.664, 0.659, 13.421], [0.761, 2.637, 13.421], [-1.142, 4.615, 13.421], [-3.045, 6.593, 13.421], [5.329, 1.318, 13.421], [3.426, 3.296, 13.421], [1.522, 5.274, 13.421], [-0.381, 7.252, 13.421], [7.993, 1.978, 13.421], [6.09, 3.956, 13.421], [4.187, 5.933, 13.421], [2.284, 7.911, 13.421], [-0.381, 1.538, 11.266], [2.284, 2.198, 11.266], [0.381, 4.175, 11.266], [-1.522, 6.153, 11.266], [-3.426, 8.131, 11.266], [4.948, 2.857, 11.266], [3.045, 4.835, 11.266], [1.142, 6.812, 11.266], [4.187, 0.22, 11.266], [7.612, 3.516, 11.266], [5.709, 5.494, 11.266], [3.806, 7.472, 11.266], [6.851, 0.879, 11.266], [0.0, 0.0, 9.082], [2.664, 0.659, 9.082], [0.761, 2.637, 9.082], [-1.142, 4.615, 9.082], [-3.045, 6.593, 9.082], [5.329, 1.318, 9.082], [3.426, 3.296, 9.082], [1.522, 5.274, 9.082], [-0.381, 7.252, 9.082], [7.993, 1.978, 9.082], [6.09, 3.956, 9.082], [4.187, 5.933, 9.082], [2.284, 7.911, 9.082], [-0.381, 1.538, 7.0], [2.284, 2.198, 7.0], [0.381, 4.175, 7.0], [-1.522, 6.153, 7.0], [-3.426, 8.131, 7.0], [4.948, 2.857, 7.0], [3.045, 4.835, 7.0], [1.142, 6.812, 7.0], [4.187, 0.22, 7.0], [7.612, 3.516, 7.0], [5.709, 5.494, 7.0], [3.806, 7.472, 7.0], [6.851, 0.879, 7.0]]}, "structure_after_dft": {"cell_A": [[9.896, 0.0, 0.0], [-4.948, 8.57, 0.0], [0.0, 0.0, 30.726]], "symbols": ["W", "Se", "Se", "W", "Se", "Se", "W", "Se", "Se", "W", "Se", "Se", "W", "Se", "Se", "W", "Se", "Se", "W", "Se", "Se", "W", "Se", "Se", "W", "Se", "Se", "Os", "Os", "Os", "Os", "Os", "Os", "Os", "Os", "Os", "Os", "Os", "Os", "Os", "Os", "Os", "Os", "Os", "Os", "Os", "Os", "Os", "Os", "Os", "Os", "Os", "Os", "Os", "Os", "Os", "Os", "Os", "Os", "Os", "Os", "Os", "Os", "Os", "Os", "Os", "Os", "Os", "Os", "Os", "Os", "Os", "Os", "Os", "Os", "Os", "Os", "Os", "Os", "Os", "Os", "Os", "Os", "Os", "Os", "Os", "Os", "Os", "Os", "Os", "Os", "Os", "Os", "Os", "Os", "Os", "Os", "Os", "Os", "Os", "Os", "Os", "Os", "Os", "Os"], "positions_A": [[3.801, 5.566, 21.867], [3.798, 7.478, 23.518], [3.796, 7.478, 20.12], [2.139, 8.431, 21.869], [2.167, 10.301, 23.574], [2.226, 10.345, 20.225], [0.517, 11.244, 21.911], [0.472, 13.158, 23.568], [0.558, 13.106, 20.227], [7.089, 5.54, 21.945], [7.057, 7.478, 23.573], [7.068, 7.404, 20.225], [5.452, 8.437, 21.867], [5.49, 10.327, 23.568], [5.492, 10.428, 20.228], [3.829, 11.296, 21.946], [3.797, 13.191, 23.622], [3.799, 13.19, 20.28], [10.371, 5.596, 21.946], [10.379, 7.518, 23.569], [10.292, 7.469, 20.229], [8.699, 8.436, 21.911], [8.746, 10.335, 23.575], [8.745, 10.336, 20.154], [7.125, 11.325, 21.912], [7.117, 13.225, 23.574], [7.047, 13.254, 20.227], [-0.035, -0.01, 17.653], [2.671, 0.671, 17.662], [0.741, 2.597, 17.703], [-1.143, 4.615, 17.732], [-3.042, 6.651, 17.702], [5.316, 1.318, 17.662], [3.432, 3.284, 17.662], [1.571, 5.242, 17.703], [-0.337, 7.256, 17.704], [7.941, 1.952, 17.702], [6.065, 3.993, 17.702], [4.197, 5.968, 17.654], [2.311, 7.885, 17.654], [-0.381, 1.538, 15.618], [2.284, 2.198, 15.618], [0.381, 4.175, 15.618], [-1.522, 6.153, 15.618], [-3.426, 8.131, 15.618], [4.948, 2.857, 15.618], [3.045, 4.835, 15.618], [1.142, 6.812, 15.618], [4.187, 0.22, 15.618], [7.612, 3.516, 15.618], [5.709, 5.494, 15.618], [3.806, 7.472, 15.618], [6.851, 0.879, 15.618], [0.0, 0.0, 13.477], [2.664, 0.659, 13.477], [0.761, 2.637, 13.477], [-1.142, 4.615, 13.477], [-3.045, 6.593, 13.477], [5.329, 1.318, 13.477], [3.426, 3.296, 13.477], [1.522, 5.274, 13.477], [-0.381, 7.252, 13.477], [7.993, 1.978, 13.477], [6.09, 3.956, 13.477], [4.187, 5.933, 13.477], [2.284, 7.911, 13.477], [-0.381, 1.538, 11.291], [2.284, 2.198, 11.291], [0.381, 4.175, 11.291], [-1.522, 6.153, 11.291], [-3.426, 8.131, 11.291], [4.948, 2.857, 11.291], [3.045, 4.835, 11.291], [1.142, 6.812, 11.291], [4.187, 0.22, 11.291], [7.612, 3.516, 11.291], [5.709, 5.494, 11.291], [3.806, 7.472, 11.291], [6.851, 0.879, 11.291], [0.0, 0.0, 9.153], [2.664, 0.659, 9.153], [0.761, 2.637, 9.153], [-1.142, 4.615, 9.153], [-3.045, 6.593, 9.153], [5.329, 1.318, 9.153], [3.426, 3.296, 9.153], [1.522, 5.274, 9.153], [-0.381, 7.252, 9.153], [7.993, 1.978, 9.153], [6.09, 3.956, 9.153], [4.187, 5.933, 9.153], [2.284, 7.911, 9.153], [-0.381, 1.538, 7.086], [2.284, 2.198, 7.086], [0.381, 4.175, 7.086], [-1.522, 6.153, 7.086], [-3.426, 8.131, 7.086], [4.948, 2.857, 7.086], [3.045, 4.835, 7.086], [1.142, 6.812, 7.086], [4.187, 0.22, 7.086], [7.612, 3.516, 7.086], [5.709, 5.494, 7.086], [3.806, 7.472, 7.086], [6.851, 0.879, 7.086]]}}], "notes_on_the_results": {"notes": ["the sheet is chemically bound, by over 1 J/m², so mixed states may lie in its gap, and the barriers only say where the free sheet's edges would lie"]}, "run_times": ["starting structure from the learned potential PET-MAD, 2 runs (92 to 105 atoms): 79 to 84 s each on 16 vCPUs (AMD EPYC).", "r²SCAN+rVV10 relaxation in our DFT code (92 atoms): 532 s on 16 vCPUs (AMD EPYC).", "r²SCAN+rVV10 single point in our DFT code, 2 runs (92 to 105 atoms): 335 to 1,056 s each on 60 vCPUs (AMD EPYC).", "r²SCAN+rVV10 single points on the whole and its two parts in our DFT code (92 atoms): 311 s on 16 vCPUs (AMD EPYC).", "r²SCAN+rVV10 relaxation in our DFT code (105 atoms): 423 s on 60 vCPUs (AMD EPYC).", "r²SCAN+rVV10 single points on the whole and its two parts in our DFT code (105 atoms): 362 s on 60 vCPUs (AMD EPYC)."]}